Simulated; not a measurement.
{"formula": "NaSrAs", "space_group": "P-62m", "property": "shifts of the vibrations at Γ with pressure", "method": {"name": "harmonic modes at Γ, from force constants by displacements in r²SCAN+rVV10, in cells with 2% less and more volume, with the shape and atoms relaxed", "program": "The DFT code, with our own scripts for the modes and their slopes", "known_error": "In our tests on 14 insulators without moments, half of 62 measured slopes, all under 10 cm⁻¹ per GPa, were met within 0.4, and nine in ten within 1.1."}, "notes": ["A Grüneisen parameter is −d ln ν/d ln V, and a slope is that times the frequency over the bulk modulus, both at zero pressure and 0 K.", "In our tests, two codes' Grüneisen parameters differed by up to 0.15 for lines above 170 cm⁻¹, and mostly by up to 0.4 for those from 90 to 150, and none under 90 was compared. For a line near 90 cm⁻¹ that pressure softens fast, they were −5.9 and −4.4.", "Polar modes are taken at their transverse frequencies.", "The remaining notes are on the crystal's structure and ground state.", "The gap in r²SCAN+rVV10 is typically 20 to 30% too narrow, by our tests."], "structure": {"cell": {"a": 7.79, "c": 4.57}, "sites": [["Na", "3f", 0.2416, 0, 0], ["Sr", "3g", 0.5842, 0, 0.5], ["As", "1b", 0, 0, 0.5], ["As", "2c", "1/3", "2/3", 0]], "relaxed_in": "r²SCAN+rVV10", "starting_structure": "a measured one from the Crystallography Open Database"}, "values": {"highest_mode_slope_cm-1_per_GPa": 7.0, "highest_mode_gruneisen_parameter": 1.23, "least_gruneisen_parameter_of_modes_from_50_cm-1": 0.9, "modes": [{"frequency_cm-1": 90, "symmetry": "A1′", "allowed_in": "Raman", "gruneisen_parameter": 1.2, "slope_cm-1_per_GPa": 2.8, "kinetic_energy_and_motion": "Sr 96%"}, {"frequency_cm-1": 92, "symmetry": "E″", "allowed_in": "Raman", "gruneisen_parameter": 1.9, "slope_cm-1_per_GPa": 4.4, "kinetic_energy_and_motion": "Sr 100%"}, {"frequency_cm-1": 103, "symmetry": "E′", "allowed_in": "Raman and infrared", "gruneisen_parameter": 1.5, "slope_cm-1_per_GPa": 4.0, "kinetic_energy_and_motion": "Sr 66%, As 24%"}, {"frequency_cm-1": 108, "symmetry": "A1″", "allowed_in": "neither Raman nor infrared", "gruneisen_parameter": 2.2, "slope_cm-1_per_GPa": 6.3, "kinetic_energy_and_motion": "As 100%"}, {"frequency_cm-1": 108, "symmetry": "A2″", "allowed_in": "infrared", "gruneisen_parameter": 0.9, "slope_cm-1_per_GPa": 2.6, "kinetic_energy_and_motion": "As 88%"}, {"frequency_cm-1": 117, "symmetry": "E′", "allowed_in": "Raman and infrared", "gruneisen_parameter": 1.5, "slope_cm-1_per_GPa": 4.5, "kinetic_energy_and_motion": "Sr 65%, As 33%"}, {"frequency_cm-1": 122, "symmetry": "A2′", "allowed_in": "neither Raman nor infrared", "gruneisen_parameter": 1.5, "slope_cm-1_per_GPa": 4.7, "kinetic_energy_and_motion": "Sr 54%, Na 46%"}, {"frequency_cm-1": 128, "symmetry": "A2″", "allowed_in": "infrared", "gruneisen_parameter": 2.1, "slope_cm-1_per_GPa": 7.0, "kinetic_energy_and_motion": "As 51%, Sr 49%"}, {"frequency_cm-1": 129, "symmetry": "E′", "allowed_in": "Raman and infrared", "gruneisen_parameter": 1.6, "slope_cm-1_per_GPa": 5.2, "kinetic_energy_and_motion": "As 91%"}, {"frequency_cm-1": 139, "symmetry": "E′", "allowed_in": "Raman and infrared", "gruneisen_parameter": 1.1, "slope_cm-1_per_GPa": 3.9, "kinetic_energy_and_motion": "As 92%"}, {"frequency_cm-1": 177, "symmetry": "E′", "allowed_in": "Raman and infrared", "gruneisen_parameter": 1.36, "slope_cm-1_per_GPa": 6.2, "kinetic_energy_and_motion": "Na 79%; stretches Na–As"}, {"frequency_cm-1": 179, "symmetry": "A2′", "allowed_in": "neither Raman nor infrared", "gruneisen_parameter": 0.96, "slope_cm-1_per_GPa": 4.4, "kinetic_energy_and_motion": "Na 54%, Sr 46%"}, {"frequency_cm-1": 180, "symmetry": "E″", "allowed_in": "Raman", "gruneisen_parameter": 1.16, "slope_cm-1_per_GPa": 5.4, "kinetic_energy_and_motion": "Na 100%; stretches Na–As"}, {"frequency_cm-1": 189, "symmetry": "E′", "allowed_in": "Raman and infrared", "gruneisen_parameter": 1.52, "slope_cm-1_per_GPa": 7.4, "kinetic_energy_and_motion": "Na 93%; stretches Na–As"}, {"frequency_cm-1": 209, "symmetry": "A2″", "allowed_in": "infrared", "gruneisen_parameter": 1.43, "slope_cm-1_per_GPa": 7.7, "kinetic_energy_and_motion": "Na 76%, As 21%; stretches Na–As"}, {"frequency_cm-1": 220, "symmetry": "A1′", "allowed_in": "Raman", "gruneisen_parameter": 1.23, "slope_cm-1_per_GPa": 7.0, "kinetic_energy_and_motion": "Na 96%; stretches Na–As"}], "bulk_modulus_GPa": 39, "percent_change_of_axes_for_1_percent_of_volume": {"a": 0.36, "c": 0.28}}, "ground_state": {"method": "r²SCAN+rVV10", "program": "dft", "energy_above_hull_meV_per_atom": 0, "magnetic_order": "none"}, "notes_on_the_results": {"notes": ["A separate calculation of its harmonic spectrum, by frozen waves, found no imaginary mode at its own wavevectors."]}, "run_times": {"this_property": ["r²SCAN+rVV10 relaxation in a fixed cell (9 atoms, 200 k-points, 1 step): 3 s on one H100 GPU.", "r²SCAN+rVV10 relaxation in a fixed cell, 2 runs (9 atoms, 200 k-points): 26 s (3 steps) and 67 s (2 steps) on 4 vCPUs.", "r²SCAN+rVV10 relaxation in a fixed cell, 2 runs (9 atoms, 200 k-points, 1 step): 6 to 9 s each on 16 vCPUs (AMD EPYC).", "r²SCAN+rVV10 finite-difference Γ-point phonons with their ground state, 3 runs (9 atoms, 112 k-points): 63 to 77 s each on 16 vCPUs (Intel Xeon), summing to 3.4 min.", "Together these used 65 vCPU-minutes and 3 s of an H100."]}}